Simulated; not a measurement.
{"formula": "InP", "space_group": "F-43m", "property": "the gap, split-off energies, and Rashba and valley splittings of an insulator", "method": {"name": "a study of the band edges with spin–orbit coupling, starting from the crystal as relaxed in r²SCAN+rVV10", "program": "dft", "settings": {"functional": "r2SCAN"}, "run_in": "r²SCAN with spin–orbit coupling", "as_run": ["The DFT code calculated the crystal again in r²SCAN with spin–orbit coupling, self-consistently and with no atom moved."], "in_general": "The DFT code finds the band edges self-consistently with spin–orbit coupling, on the ground state's structure. A Rashba or other linear coefficient is half the slope at which the spins' branches part, from where time reversal joins them. In r²SCAN, split-off energies lie typically 5% under the measurements in Carrier and Wei (arXiv:cond-mat/0403409). One giant Rashba splitting matches Sakano's photoemission (arXiv:1205.3005). The gaps are too narrow. The DFT code gives the levels and spins. Our own scripts take their differences and slopes, and take the crystal field out of a split-off energy by Hopfield's model."}, "notes": ["The DFT code calculated the crystal again in r²SCAN with spin–orbit coupling, self-consistently and with no atom moved."], "structure": {"cell": {"a": 5.886}, "sites": [["In", "4a", 0, 0, 0], ["P", "4c", 0.25, 0.25, 0.25]], "relaxed_in": "r²SCAN+rVV10", "starting_structure": "a measured one from the Crystallography Open Database"}, "values": {"band_gap_with_spin–orbit_coupling_in_r²SCAN_in_eV": 1.06, "split-off_energy_of_the_valence_edge_in_r²SCAN_in_eV": 0.093, "spin_splitting_at_the_valence_edge_in_r²SCAN_in_meV": 0, "linear_coefficient_of_the_valence_edge's_spin_splitting_in_r²SCAN_in_eV_Å": null, "share_of_Rashba's_pattern_in_the_valence_edge's_spins_in_r²SCAN_in_%": null, "share_of_the_valence_edge's_spins_on_one_axis_in_r²SCAN_in_%": null, "overall_share_of_the_valence_edge's_spins_on_one_axis_in_r²SCAN_in_%": null, "split-off_energy_of_the_conduction_edge_in_r²SCAN_in_eV": null, "spin_splitting_at_the_conduction_edge_in_r²SCAN_in_meV": 0, "linear_coefficient_of_the_conduction_edge's_spin_splitting_in_r²SCAN_in_eV_Å": 0.0, "share_of_Rashba's_pattern_in_the_conduction_edge's_spins_in_r²SCAN_in_%": 0, "share_of_the_conduction_edge's_spins_on_one_axis_in_r²SCAN_in_%": null, "overall_share_of_the_conduction_edge's_spins_on_one_axis_in_r²SCAN_in_%": null, "valley_splitting_of_the_valence_edge_in_r²SCAN_in_meV": 0}, "notes_on_the_results": {"notes": ["Band gap with the coupling: 1.06 eV, direct, at Γ, against 1.09 eV without it.", "Without the coupling, the valence edge at Γ is a threefold level. With it, the edge there is fourfold, counting spins, and a twofold level lies 93 meV lower, which is the split-off energy.", "Without the coupling, the conduction edge isn't a threefold level that lies clear of the other bands, so it gets no split-off energy.", "Spins at the valence edge: the band's two branches lie within 1 meV of each other. At Γ the level is fourfold, or nearly, so no one linear coefficient describes it.", "Spins at the conduction edge: the band's two branches lie within 1 meV of each other. Near Γ they have no splitting that is linear in k, or one with a coefficient under 0.05 eV Å."]}, "run_times": {"this_calculation": ["r²SCAN single point, 2 runs (2 atoms): 1 s (6×6×6 k-mesh) and 2 s (9×9×9 k-mesh) on 4 vCPUs (Intel Xeon).", "r²SCAN single point with band energies, 2 runs (2 atoms, 6×6×6 k-mesh): 2 s (bands at 45 k-points) and 3 s (bands at 8 k-points) on 4 vCPUs (Intel Xeon).", "r²SCAN+SOC single point with band energies (2 atoms, 6×6×6 k-mesh, with a search for the band edges over many further k-points): 14 s on 4 vCPUs (Intel Xeon).", "Together these used 88 vCPU-seconds."]}}